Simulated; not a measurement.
{"formula": "Ba3La7Cr7Ti3O30", "space_group": "P1", "property": "Bader charges", "method": {"name": "r²SCAN+U (U = 1 eV on Cr and 1.4 eV on Ti), with Bader's analysis of the density", "program": "our DFT code", "known_error": "In our tests on over 100 crystals, our DFT code's and VASP's mean charges of an element differed by 0.01 e in the median, and by about 0.3 e at most, in perchlorates, where our DFT code's match a calculation with all the electrons."}, "notes": ["A Bader charge is not an oxidation state: in a salt it's usually smaller, and in an alloy it also counts how the atoms share the space.", "Our own script averages the atoms' charges, and gives any maximum of the density on a bond between two like atoms of a non-metal or metalloid to those atoms.", "The remaining notes are on the crystal's structure and ground state.", "In our tests on oxides, the gap in r²SCAN with a U missed measured ones by 0.5 eV on average, and was about as often too wide as too narrow.", "r²SCAN+U can choose the wrong magnetic order, or give one to a crystal that really has none."], "caution": "The crystal's structure or ground state is in some doubt; see the notes after the results.", "values": {"mean_charges_e": {"Ba": 1.56, "La": 2.15, "Cr": 1.86, "Ti": 2.35, "O": -1.33}, "mean_basin_volumes_Å3": {"Ba": 20.0, "La": 17.4, "Cr": 7.4, "Ti": 6.7, "O": 11.6}}, "structure": {"cell": {"a": 5.586, "b": 7.822, "c": 14.61, "alpha": 105.46, "beta": 101.07, "gamma": 90}, "sites": [["Ba", "1a", 0, 0, 0], ["Ba", "1a", -0.0004, 0.5037, 0.9982], ["Ba", "1a", 0.3908, 0.4011, 0.7917], ["La", "1a", 0.2073, 0.7012, 0.3992], ["La", "1a", 0.1917, 0.199, 0.3948], ["La", "1a", 0.3932, 0.895, 0.7951], ["La", "1a", 0.5975, 0.0991, 0.2], ["La", "1a", 0.6023, 0.6045, 0.2025], ["La", "1a", 0.7961, 0.7981, 0.5982], ["La", "1a", 0.7993, 0.3007, 0.5902], ["Cr", "1a", 0.0981, 0.3528, 0.2003], ["Cr", "1a", 0.0984, 0.851, 0.2004], ["Cr", "1a", 0.2958, 0.0477, 0.5939], ["Cr", "1a", 0.2961, 0.5496, 0.5943], ["Cr", "1a", 0.6991, 0.4504, 0.3966], ["Cr", "1a", 0.6996, 0.9501, 0.3977], ["Cr", "1a", 0.8933, 0.6508, 0.794], ["Ti", "1a", 0.4983, 0.7506, 0.9973], ["Ti", "1a", 0.5006, 0.2524, 0.0007], ["Ti", "1a", 0.8939, 0.15, 0.7938], ["O", "1a", 0.0075, 0.4589, 0.4902], ["O", "1a", 0.0669, 0.575, 0.6852], ["O", "1a", 0.0393, 0.6051, 0.2069], ["O", "1a", 0.0719, 0.1139, 0.6879], ["O", "1a", 0.1641, 0.1046, 0.2055], ["O", "1a", 0.1979, 0.2014, 0.8944], ["O", "1a", 0.205, 0.698, 0.8951], ["O", "1a", 0.229, 0.7977, 0.5917], ["O", "1a", 0.3142, 0.7831, 0.1033], ["O", "1a", 0.3652, 0.2968, 0.5908], ["O", "1a", 0.3154, 0.3239, 0.1034], ["O", "1a", 0.3921, 0.4392, 0.3017], ["O", "1a", 0.3963, 0.8657, 0.3006], ["O", "1a", 0.5083, -0.0376, 0.4996], ["O", "1a", 0.4787, 1.0044, 1.003], ["O", "1a", 0.5202, 0.5004, -0.0012], ["O", "1a", 0.5137, 0.5391, 0.5007], ["O", "1a", 0.585, 0.6404, 0.699], ["O", "1a", 0.5888, 0.0623, 0.6985], ["O", "1a", 0.6289, 0.2008, 0.3983], ["O", "1a", 0.6874, 0.1761, 0.8936], ["O", "1a", 0.689, 0.7218, 0.8961], ["O", "1a", 0.7694, 0.6988, 0.3943], ["O", "1a", 0.7886, 0.8178, 0.1019], ["O", "1a", 0.7912, 0.2869, 0.0996], ["O", "1a", 0.8844, 0.3596, 0.2936], ["O", "1a", 0.8654, 0.3921, 0.7901], ["O", "1a", 0.9427, 0.8969, 0.7884], ["O", "1a", 0.89, 0.9379, 0.2961], ["O", "1a", 1.0041, 0.0377, 0.4927]], "relaxed_in": "r²SCAN+U (U = 1 eV on Cr and 1.4 eV on Ti)", "starting_structure": "a calculated one from the Materials Project"}, "ground_state": {"method": "r²SCAN+U", "program": "our DFT code", "energy_above_hull_meV_per_atom": 8, "magnetic_order": "ferrimagnetic", "kind_of_order_is_decided_in_this_method": false}, "notes_on_the_results": {"notes": ["The remaining notes are on the crystal's structure and ground state.", "The crystal's relaxation moved far from the starting structure.", "The magnetic order is undecided, since the lowest states are too close to rank with confidence."]}, "run_times": {"this_property": ["Our DFT code, r²SCAN+U single point with Bader charges (50 atoms, 80 k-points, spin-polarised): 13 min on 16 vCPUs (Intel Xeon)."]}}